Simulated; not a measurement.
{"formula": "CoFeF4", "space_group": "P2_1/c", "property": "magnetic ordering temperature, exchange couplings and magnons", "method": {"name": "r²SCAN+U (U = 2.3 eV on Co and 2.5 eV on Fe) fit to collinear orders' energies, with a classical Monte Carlo", "program": "The DFT code and UppASD 6.0.2", "known_error": "On oxides and fluorides with a U it was mostly too low, and came within a quarter of the measured ordering temperature for 7 of 9 in our first test but only 1 of 11 in a second, where it gave 0.1 to 2 times the measured one, and it was far too high for a ferromagnetic iodide."}, "notes": ["The couplings are from the energies of collinear orders, with the relaxed crystal held. 12 runs were made, in cells of up to 24 atoms. The k-meshes have 32 to 64 points.", "The magnons are from linear spin-wave theory without anisotropy.", "The Curie–Weiss temperature is much rougher than an ordering temperature, and can have the wrong sign where couplings compete.", "A coupling's neighbours are the number of such pairs that an atom of its first site has, on average.", "With a U the couplings and magnons may still be too strong. Classical spins order too low, which can hide that in the temperature.", "The remaining notes are on the crystal's structure and ground state.", "In our tests on five chlorides and bromides, the gap in r²SCAN with a U was up to 1.5 eV too narrow. We have tested no fluoride, whose gap may be several eV too narrow.", "r²SCAN+U can choose the wrong magnetic order, or give one to a crystal that really has none."], "values": {"neel_temperature_K": 47, "mean_field_temperature_K": 64, "curie_weiss_temperature_K": -69, "model_keeps_the_order": true, "magnon_bandwidth_meV": 11, "fastest_magnon_speed_km_per_s": 3.5, "slowest_magnon_speed_km_per_s": 2.3, "mean_spins_with_what_they_induce_μB": {"Co": 3.0, "Fe": 4.0}, "chief_couplings": [{"pair": "Co–Fe", "distance_Å": 3.25, "neighbours": 2, "spins": "parallel", "J_meV": -0.27}, {"pair": "Co–Fe", "distance_Å": 3.7, "neighbours": 2, "spins": "opposed", "J_meV": -3.77}, {"pair": "Co–Fe", "distance_Å": 3.7, "neighbours": 2, "spins": "opposed", "J_meV": -0.77}, {"pair": "Co–Co", "distance_Å": 3.7, "neighbours": 4, "spins": "opposed", "J_meV": -1.81}, {"pair": "Co–Co", "distance_Å": 4.69, "neighbours": 2, "spins": "parallel", "J_meV": -0.08}, {"pair": "Fe–Fe", "distance_Å": 3.7, "neighbours": 4, "spins": "opposed", "J_meV": -2.28}, {"pair": "Fe–Fe", "distance_Å": 4.69, "neighbours": 2, "spins": "parallel", "J_meV": -0.09}]}, "structure": {"cell": {"a": 5.72, "b": 4.688, "c": 5.713, "beta": 110.66}, "sites": [["Co", "2a", 0, 0, 0], ["Fe", "2d", 0.5, 0, 0.5], ["F", "4e", 0.1479, 0.2001, 0.3403], ["F", "4e", 0.3452, 0.6956, 0.643]], "relaxed_in": "r²SCAN+U (U = 2.3 eV on Co and 2.5 eV on Fe)", "starting_structure": "a calculated one from the Alexandria database"}, "ground_state": {"method": "r²SCAN+U", "program": "dft", "energy_above_hull_meV_per_atom": 1, "magnetic_order": "antiferromagnetic"}, "notes_on_the_results": {"notes": ["They are fitted to E = −Σ J e·e over pairs of unit vectors, so a positive J favours parallel spins. There are 7 couplings, out to 4.7 Å, which take in those of longer bonds. The fit has no separate term for one bond within that reach, at 4.70 Å, so its coupling is either missing or taken in by others. The fit misses the energies by 0.01 meV per spin, where those energies span 17 meV per spin.", "All of one atom's couplings add up to: Co +15.6, Fe +17.5 meV. In such a sum each counts as positive where it favours this order. In the model, parallel spins lie 17 meV per spin above this order, with the structure held.", "In the model this order is stable against every small turn, so no spiral, canting or other order lies lower.", "With the same couplings, quantum spins that all had one S would have mean-field and Curie–Weiss temperatures (S + 1)/S times as large as these classical ones. But the model's moments differ in size, and if the real spins do too, no such factor holds."]}, "run_times": {"this_property": ["r²SCAN+U single point, 10 runs (spin-polarised): from 21 s (12 atoms, 64 k-points) to 62 s (24 atoms, 32 k-points) on 4 vCPUs (AMD EPYC), summing to 5.8 min.", "r²SCAN+U single point, 2 runs (24 atoms, 32 k-points, spin-polarised): 25 to 32 s each on 16 vCPUs (AMD EPYC).", "UppASD, classical Heisenberg Monte Carlo temperature scan with the model's ground state and spin waves (4 spins and 24 couplings per cell, supercells of some thousands of spins): 22 s on 16 vCPUs (AMD EPYC).", "Together these used 44 vCPU-minutes."]}}